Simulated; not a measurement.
{"formula": "KIn2PuCl6", "space_group": "R3", "property": "refractive index and optical absorption", "method": {"name": "r²SCAN+rVV10 by independent particles, moved to HSE06's gap, without excitons, local fields, phonons or spin–orbit coupling", "program": "dft", "known_error": "We have no test on magnets, and in our tests on 54 other crystals with direct gaps over 1.2 eV, it missed the refractive index measured below the gap by 3% on average."}, "notes": ["Spin–orbit coupling, which is left out, splits a partly filled f shell, and may change the gap and this spectrum markedly.", "The onsets share the error of HSE06's gap. We have no test on such magnets, and in our tests on four magnetic dioxides of actinides HSE06 missed the measured gap by 0.3 eV on average.", "The remaining notes are on the crystal's structure and ground state.", "A partly filled 5f shell has several states in r²SCAN, and a calculation can end in one that is up to 0.1 eV per atom above the lowest, with another gap and another ranking of the magnetic orders.", "r²SCAN puts the filled 5f levels of plutonium too high and the empty ones too low, so the real gap may be much wider than r²SCAN's, as it was by 1.5 to 2 eV in our tests of three dioxides.", "With spin–orbit coupling a gap in r²SCAN+rVV10 is usually too narrow, so it needn't be nearer the real one than the gap without.", "r²SCAN+rVV10 can choose the wrong magnetic order, or give one to a crystal that really has none."], "caution": "Some of these results are doubtful; see the notes after them.", "structure": {"cell": {"a": 7.919, "c": 17.37}, "sites": [["K", "3a", 0, 0, 0], ["In", "3a", 0, 0, 0.2373], ["In", "3a", 0, 0, 0.751], ["Pu", "3a", 0, 0, 0.519], ["Cl", "9b", 0.0115, 0.7459, 0.6226], ["Cl", "9b", 0.0736, 0.3347, 0.1128]], "relaxed_in": "r²SCAN+rVV10", "starting_structure": "a calculated one from the Alexandria database"}, "values": {"refractive_index_at_long_wavelengths": 1.78, "electronic_permittivity": 3.16, "refractive_index_at_589_nm": 1.81, "birefringence_at_long_wavelengths": 0.015, "birefringence_at_589_nm": 0.016, "abbe_number": 34, "onset_of_direct_absorption_at_1_per_μm_eV": 4.69, "onset_above_band_gap_eV": 1.22, "onset_of_direct_absorption_at_10_per_μm_eV": 6.09, "direct_absorption_at_589_nm_per_μm": 0, "efficiency_of_an_ideal_solar_cell_0.5_μm_thick_by_direct_absorption_percent": 0.1}, "ground_state": {"method": "r²SCAN+rVV10", "program": "dft", "energy_above_hull_meV_per_atom": 71, "magnetic_order": "antiferromagnetic", "kind_of_order_is_decided_in_this_method": false}, "notes_on_the_results": {"notes": ["Every transition is moved up by 2.34 eV, which makes the least direct gap 3.48 eV, as in HSE06. That is also its band gap, to within 0.02 eV.", "The transition across r²SCAN+rVV10's least direct gap is forbidden or nearly so: its Kane energy 2|p|²/m is under 0.01 eV. No transition at that point up to 3.0 eV higher has a mean Kane energy of 1 eV.", "Direct absorption that is under 1 per μm, but can still matter in a thick piece, begins at the least direct gap of 3.48 eV.", "Some polarisation reaches 1 per μm at 4.35 eV, but from 4.40 to 4.61 eV none does, and only at 4.79 eV do they all. By axis, it is first reached at 4.70 eV across c and 4.68 eV along c. In between, the strongest absorption falls back to 0.00 per μm, at 4.50 eV.", "Up to 10 eV, the mean ε₂, smoothed by 0.1 eV, has peaks of 4.5 at 6.8 eV, 4.0 at 8.1 eV and 4.5 at 8.9 eV.", "The shift exceeds the gap that it corrects, so the strength of the absorption near the edge is uncertain. Where that absorption is strong, the index is uncertain too, even at long wavelengths. In a magnet one shift for all transitions is crude, and those within an ion's own shell, which colour many such crystals, are missing. Its magnetic order, with its orbitals, has less symmetry than the given structure, and so adds to any difference between polarisations. Domains, or warmth, would average that part out. With Pu, spin–orbit coupling could lower the edge by anything from almost nothing to about 1.2 eV, and no value from this spectrum is corrected for that. If p, d or f levels of Pu form a band edge, spin–orbit coupling mixes them, which can brighten a weak or forbidden transition, though not one that parity forbids, and can shrink the spread between polarisations. r²SCAN+rVV10 misplaces the f levels of Pu, so the transitions from or to them are unreliable.", "The order of its spins splits polarisations that the given structure makes alike, so the spread of the onsets is unsure, and the birefringence may owe something to that order.", "A weaker band lies below the main absorption, and the onset at 1 per μm may be either's.", "The remaining notes are on the crystal's structure and ground state.", "The crystal's relaxation moved far from the starting structure.", "The ground state's moments on plutonium are the spins alone, without the orbital moments that spin–orbit coupling brings. The real moments on plutonium, and their order, may be quite different, or they may vanish.", "The magnetic order is undecided, since the lowest states are too close to rank with confidence. The spins lie 7.5 Å or more apart and hardly couple, so they would be paramagnetic at all but the lowest temperatures.", "In its magnetic order, a distortion strains the crystal by up to 0.6% and shifts atoms by up to 0.07 Å, which is averaged out in the structure that is given."]}, "run_times": {"this_property": ["HSE06 single point with band energies, 2 runs (20 atoms, 12 k-points, bands at 7 k-points, spin-polarised): 15 to 18 min each on 32 vCPUs.", "PBEsol+U single point, 2 runs (20 atoms, 4 k-points, spin-polarised): 15 s to 2.4 min each on 4 vCPUs (Intel Xeon).", "PBEsol+U search for the lowest filling of the orbitals (20 atoms, 4 k-points, spin-polarised, light settings): 4.5 min on 4 vCPUs (Intel Xeon).", "r²SCAN+rVV10 single point with independent-particle optics, with its SCF unconverged (20 atoms, 108 k-points, 133 empty bands, spin-polarised): 15 min on 16 vCPUs (Intel Xeon).", "r²SCAN+rVV10 single point with independent-particle optics, 2 runs (20 atoms, 108 k-points, spin-polarised): 37 min (1 k-point for the optics, 57 empty bands) and 97 min (133 empty bands, k·p interpolation between the k-points) on 16 vCPUs (Intel Xeon).", "Together these used 58 vCPU-hours."]}}